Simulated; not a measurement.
{"formula": "Ga2Si2O7", "space_group": "P2_1/c", "property": "phonon spectrum", "method": {"name": "harmonic phonons by finite displacements in r²SCAN", "program": "The DFT code for the forces and phonopy 4.13 for the interpolation, with our own scripts for the force constants and sums", "known_error": "In our tests of r²SCAN on insulators without moments, the highest optical frequency at Γ, without any longitudinal shift, was typically 1.3% from the measured one (91 crystals) and the entropy at 298 K 1.2% (62), with nine in ten within about 6 and 4%, but one soft polar mode was 30% too low."}, "notes": ["The force constants are from frozen waves at 8 distinct wavevectors, on a superlattice that is at least 9 Å across.", "The LO–TO splitting is from Born charges and ε∞ found by perturbation theory with r²SCAN.", "The optical frequencies at Γ are without the shift of the longitudinal modes.", "On a superlattice under 10 Å across the displacements may be off by 5% or more, since it has few of the long waves on which they rest.", "The sums over the modes are given whether or not the crystal survives to each temperature, and leave out anharmonicity and thermal expansion.", "An instability between the calculated wavevectors could be missed, as could a weak one to a uniform strain.", "The Debye temperature is that of a Debye spectrum with the same mean frequency, and can lie far from the usual one, which rests on the sound waves.", "The dispersion's lines are in the reciprocal axes of the conventional cell, and run from Γ up to the wave that doubles the primitive cell. A point with * is interpolated, which is least sure for the lowest branches, and can make a real mode imaginary. At ζ = 0 the longitudinal modes have their shift for that direction. On a superlattice under 10 Å across, a low mode with * can be off by half or more, as one was in our test of HfVGe.", "Wavevectors q are in the reciprocal axes of the conventional cell.", "The remaining notes are on the crystal's structure and ground state.", "The gap in r²SCAN is typically 20 to 30% too narrow, by our tests."], "caution": "The crystal's structure or ground state is in some doubt; see the notes after the results.", "values": {"has_imaginary_modes": false, "highest_frequency_cm-1": 1236, "optical_frequencies_at_gamma_cm-1": [101, 114, 120, 139, 150, 159, 167, 177, 196, 197, 200, 207, 208, 215, 233, 249, 250, 251, 273, 310, 310, 328, 340, 348, 350, 351, 370, 393, 393, 426, 435, 447, 457, 464, 468, 478, 509, 515, 526, 531, 548, 565, 591, 595, 597, 619, 630, 698, 709, 835, 836, 840, 918, 920, 928, 945, 959, 1006, 1023, 1028, 1078, 1166, 1197], "highest_longitudinal_frequency_at_gamma_cm-1": 1236, "frequencies_at_zone_boundary_cm-1": {"q = (0, 1/2, 0)": [68, 68, 73, 73, 129, 129, 137, 137, 154, 154, 178, 178, 197, 197, 203, 203, 222, 222, 250, 250, 277, 277, 308, 308, 326, 326, 351, 351, 379, 379, 393, 393, 428, 428, 450, 450, 466, 466, 496, 496, 523, 523, 551, 551, 572, 572, 620, 620, 622, 622, 704, 704, 838, 838, 892, 892, 927, 927, 954, 954, 1025, 1025, 1077, 1077, 1199, 1199], "q = (1/2, 0, 0)": [83, 103, 115, 132, 141, 147, 147, 156, 166, 171, 175, 181, 183, 208, 226, 227, 227, 244, 251, 259, 269, 286, 300, 310, 311, 321, 332, 340, 341, 368, 372, 381, 434, 441, 451, 458, 486, 489, 492, 522, 525, 535, 542, 547, 555, 561, 584, 601, 623, 631, 712, 718, 831, 831, 833, 893, 919, 961, 965, 990, 1016, 1028, 1030, 1082, 1172, 1192], "q = (0, 0, 1/2)": [88, 88, 131, 131, 154, 154, 160, 160, 169, 169, 174, 174, 182, 182, 225, 225, 235, 235, 266, 266, 285, 285, 304, 304, 309, 309, 319, 319, 378, 378, 385, 385, 437, 437, 458, 458, 474, 474, 511, 511, 523, 523, 539, 539, 555, 555, 598, 598, 647, 647, 719, 719, 845, 845, 873, 873, 939, 939, 950, 950, 1019, 1019, 1060, 1060, 1188, 1188], "q = (1/2, 1/2, 0)": [101, 101, 126, 126, 142, 142, 148, 148, 165, 165, 181, 181, 194, 194, 213, 213, 248, 248, 257, 257, 278, 278, 316, 316, 318, 318, 323, 323, 351, 351, 373, 373, 430, 430, 458, 458, 495, 495, 508, 508, 524, 524, 555, 555, 560, 560, 585, 585, 625, 625, 716, 716, 831, 831, 858, 858, 947, 947, 968, 968, 1021, 1021, 1064, 1064, 1182, 1182], "q = (1/2, 0, 1/2)": [111, 111, 119, 119, 130, 130, 149, 149, 163, 163, 182, 182, 193, 193, 212, 212, 222, 222, 238, 238, 260, 260, 315, 315, 324, 324, 337, 337, 371, 371, 390, 390, 438, 438, 474, 474, 480, 480, 509, 509, 521, 521, 546, 546, 560, 560, 574, 574, 636, 636, 722, 722, 837, 837, 857, 857, 943, 943, 968, 968, 1002, 1002, 1062, 1062, 1184, 1184], "q = (1/2, 1/2, 1/2)": [119, 119, 120, 120, 123, 123, 146, 146, 155, 155, 175, 175, 198, 198, 208, 208, 232, 232, 240, 240, 268, 268, 306, 306, 331, 331, 334, 334, 365, 365, 392, 392, 447, 447, 456, 456, 490, 490, 495, 495, 537, 537, 544, 544, 554, 554, 582, 582, 633, 633, 721, 721, 838, 838, 855, 855, 945, 945, 965, 965, 1002, 1002, 1063, 1063, 1183, 1183], "q = (0, 1/2, 1/2)": [120, 120, 127, 127, 137, 137, 146, 146, 153, 153, 188, 188, 192, 192, 223, 223, 245, 245, 252, 252, 281, 281, 306, 306, 309, 309, 324, 324, 381, 381, 383, 383, 438, 438, 454, 454, 477, 477, 509, 509, 530, 530, 538, 538, 562, 562, 586, 586, 645, 645, 723, 723, 846, 846, 868, 868, 933, 933, 954, 954, 1036, 1036, 1046, 1046, 1189, 1189]}, "dispersion_cm-1": {"(ζ, 0, 0)": {"ζ = 0": [0, 0, 0, 101, 114, 120, 141, 150, 159, 167, 177, 196, 197, 200, 208, 215, 217, 241, 249, 250, 253, 273, 310, 328, 340, 344, 348, 351, 370, 390, 393, 393, 426, 447, 449, 459, 464, 468, 478, 509, 516, 526, 531, 548, 565, 591, 595, 600, 619, 630, 698, 709, 835, 840, 916, 920, 928, 945, 952, 959, 1006, 1023, 1028, 1111, 1166, 1212], "ζ = 1/4*": [69, 74, 100, 122, 137, 138, 147, 153, 156, 165, 167, 169, 182, 200, 205, 223, 236, 244, 244, 257, 263, 279, 316, 321, 329, 330, 339, 343, 367, 370, 376, 391, 430, 441, 448, 466, 468, 476, 489, 516, 528, 531, 538, 546, 569, 572, 582, 600, 621, 634, 705, 713, 834, 837, 858, 910, 923, 946, 966, 981, 1011, 1023, 1029, 1100, 1170, 1201], "ζ = 1/2": [83, 103, 115, 132, 141, 147, 147, 156, 166, 171, 175, 181, 183, 208, 226, 227, 227, 244, 251, 259, 269, 286, 300, 310, 311, 321, 332, 340, 341, 368, 372, 381, 434, 441, 451, 458, 486, 489, 492, 522, 525, 535, 542, 547, 555, 561, 584, 601, 623, 631, 712, 718, 831, 831, 833, 893, 919, 961, 965, 990, 1016, 1028, 1030, 1082, 1172, 1192]}, "(0, ζ, 0)": {"ζ = 0": [0, 0, 0, 101, 114, 120, 139, 150, 161, 167, 181, 196, 197, 200, 207, 212, 215, 233, 249, 250, 251, 274, 310, 310, 340, 342, 348, 350, 351, 370, 393, 401, 426, 435, 454, 457, 467, 468, 478, 509, 515, 526, 547, 548, 565, 595, 597, 618, 619, 639, 698, 709, 836, 840, 875, 918, 920, 928, 945, 959, 1023, 1028, 1077, 1078, 1197, 1201], "ζ = 1/4*": [36, 39, 65, 94, 102, 129, 140, 147, 158, 164, 179, 193, 197, 199, 199, 207, 217, 228, 248, 251, 265, 276, 308, 311, 332, 332, 349, 351, 368, 375, 392, 398, 427, 432, 450, 455, 466, 467, 486, 505, 519, 526, 548, 555, 559, 588, 606, 619, 620, 634, 700, 708, 837, 840, 879, 907, 925, 928, 948, 958, 1023, 1027, 1077, 1078, 1198, 1201], "ζ = 1/2": [68, 68, 73, 73, 129, 129, 137, 137, 154, 154, 178, 178, 197, 197, 203, 203, 222, 222, 250, 250, 277, 277, 308, 308, 326, 326, 351, 351, 379, 379, 393, 393, 428, 428, 450, 450, 466, 466, 496, 496, 523, 523, 551, 551, 572, 572, 620, 620, 622, 622, 704, 704, 838, 838, 892, 892, 927, 927, 954, 954, 1025, 1025, 1077, 1077, 1199, 1199]}, "(0, 0, ζ)": {"ζ = 0": [0, 0, 0, 101, 114, 120, 144, 150, 159, 167, 177, 196, 197, 200, 208, 215, 223, 248, 249, 250, 272, 273, 310, 321, 328, 340, 348, 351, 354, 370, 393, 393, 426, 441, 447, 462, 464, 468, 478, 509, 525, 526, 531, 564, 565, 591, 595, 619, 630, 656, 698, 709, 835, 840, 890, 920, 928, 933, 945, 959, 1006, 1023, 1028, 1106, 1166, 1213], "ζ = 1/4*": [58, 60, 96, 114, 128, 134, 145, 162, 163, 170, 183, 186, 187, 201, 208, 219, 233, 236, 253, 261, 270, 285, 307, 316, 318, 322, 330, 343, 368, 379, 379, 397, 431, 448, 451, 454, 467, 471, 490, 511, 515, 531, 536, 554, 556, 581, 595, 606, 642, 651, 712, 713, 841, 841, 884, 889, 934, 935, 951, 955, 1012, 1022, 1036, 1091, 1174, 1203], "ζ = 1/2": [88, 88, 131, 131, 154, 154, 160, 160, 169, 169, 174, 174, 182, 182, 225, 225, 235, 235, 266, 266, 285, 285, 304, 304, 309, 309, 319, 319, 378, 378, 385, 385, 437, 437, 458, 458, 474, 474, 511, 511, 523, 523, 539, 539, 555, 555, 598, 598, 647, 647, 719, 719, 845, 845, 873, 873, 939, 939, 950, 950, 1019, 1019, 1060, 1060, 1188, 1188]}}, "density_of_states": {"bin_width_cm-1": 100, "percent_of_modes": [3, 18, 13, 15, 10, 13, 4, 3, 6, 6, 6, 3, 0]}, "mean_frequency_cm-1": 486, "mean_frequency_by_element_cm-1": {"Ga": 237, "Si": 598, "O": 525}, "debye_temperature_of_the_mean_frequency_K": 933, "widest_gap_cm-1": 93, "branch_groups": [{"branches": 32, "range_cm-1": [0, 404], "kinetic_energy_percent": {"O": 56, "Ga": 33, "Si": 11}}, {"branches": 18, "range_cm-1": [421, 679], "kinetic_energy_percent": {"O": 72, "Si": 20}}, {"branches": 2, "range_cm-1": [698, 738], "kinetic_energy_percent": {"Si": 52, "O": 45}}, {"branches": 12, "range_cm-1": [831, 1125], "kinetic_energy_percent": {"O": 71, "Si": 29}}, {"branches": 2, "range_cm-1": [1166, 1236], "kinetic_energy_percent": {"O": 82, "Si": 18}}], "zero_point_energy_meV_per_atom": 90.4, "vibrational_free_energy_meV_per_atom": {"50 K": 90, "100 K": 89, "200 K": 83, "298 K": 71, "600 K": 1, "1000 K": -143}, "vibrational_entropy_J_per_K_mol_atoms": {"50 K": 0.7, "100 K": 3.1, "200 K": 9.3, "298 K": 15.0, "600 K": 28.4, "1000 K": 40.1}, "isochoric_heat_capacity_J_per_K_mol_atoms": {"50 K": 1.8, "100 K": 5.8, "200 K": 12.2, "298 K": 16.3, "600 K": 21.7, "1000 K": 23.6}, "isochoric_specific_heat_at_298_K_J_per_g_K": 0.582, "mean_on_site_force_constant_N_per_m": {"Ga": 320, "Si": 745, "O": 346}, "rms_displacement_along_one_axis_at_298_K_Å": {"Ga": 0.069, "Si": 0.062, "O": 0.083}, "rms_displacement_along_one_axis_at_0_K_Å": {"Ga": 0.037, "Si": 0.04, "O": 0.055}, "rms_displacement_by_axis_at_298_K_Å": {"Ga": {"a": 0.073, "b": 0.066, "c": 0.067}, "Si": {"a": 0.061, "b": 0.061, "c": 0.066}, "O": {"a": 0.085, "b": 0.08, "c": 0.081}}}, "structure": {"cell": {"a": 4.74, "b": 9.414, "c": 5.525, "beta": 102.31}, "sites": [["Ga", "4e", 0.3486, 0.1823, 0.6462], ["Si", "4e", 0.152, 0.6014, 0.3321], ["O", "2a", 0, 0, 0], ["O", "4e", 0.1029, 0.2091, 0.3102], ["O", "4e", 0.2991, 0.5085, 0.1506], ["O", "4e", 0.4044, 0.7018, 0.502]], "relaxed_in": "r²SCAN", "starting_structure": "a calculated one from the Alexandria database"}, "ground_state": {"method": "r²SCAN", "program": "dft", "energy_above_hull_meV_per_atom": 32, "magnetic_order": "none"}, "notes_on_the_results": {"notes": ["The zone's boundary is listed only where a wave doubles the cell. The softest mode there has 55% of its kinetic energy on Ga, 30% on O and 15% on Si, and moves the atoms mostly along c. Ga moves furthest.", "The remaining notes are on the crystal's structure and ground state.", "Learned potentials relaxed some other structures of this formula and put them higher, and DFT didn't calculate them, so one may still be lower."]}, "run_times": {"this_property": ["r²SCAN single point, 37 runs (22 atoms, 48 k-points): 11 to 28 s each on 4 vCPUs (AMD EPYC), summing to 13 min.", "r²SCAN single point, 122 runs (44 atoms, 24 k-points): 13 to 43 s each on 16 vCPUs, summing to 34 min.", "r²SCAN DFPT permittivity and Born charges with their ground state (22 atoms, 40 k-points, further k-points of its own for the field's response): 37 s on 4 vCPUs (Intel Xeon 6975P-C).", "phonopy, phonon spectrum and thermal properties from given force constants (22 atoms): 6 s on 4 vCPUs (AMD EPYC).", "phonopy, phonon density of states from given force constants (22 atoms): 3 s on 4 vCPUs (AMD EPYC).", "phonopy, phonon dispersion from given force constants (22 atoms): 2 s on 4 vCPUs (AMD EPYC).", "Together these used 10 vCPU-hours."]}}